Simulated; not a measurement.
{"formula": "Nb8Ir", "space_group": "I4/mmm", "property": "Mössbauer parameters", "of": {"nucleus": "193Ir"}, "method": {"name": "r²SCAN", "program": "dft", "known_error": "These runs use's own PAW data, which differ from the ground state's."}, "notes": ["Spin–orbit coupling is left out, which can move the gradients at and beside Ir. In our tests it moved some heavy elements' by next to nothing, and Bi's in Bi₂Se₃ by over half."], "structure": {"cell": {"a": 9.764, "c": 3.299}, "sites": [["Nb", "8h", 0.3361, 0.3361, 0], ["Nb", "8i", 0.3302, 0, 0], ["Ir", "2a", 0, 0, 0]], "relaxed_in": "r²SCAN", "starting_structure": "a guess, made by putting other elements into a known structure and scaling its cell"}, "values": {"sites": {"Ir": {"isomer_shift_mm_per_s": 1.43, "quadrupole_splitting_mm_per_s": 4.11, "Vzz_1e21_V_per_m2": 26.6, "asymmetry": 0, "Vzz_axis": "along c"}}}, "ground_state": {"method": "r²SCAN", "program": "dft", "energy_above_hull_meV_per_atom": 15, "magnetic_order": "none"}, "notes_on_the_results": {"notes": ["The parameters are for atoms at rest. Velocities are for the γ ray of 73 keV. The splitting has the sign of eQVzz, for the ground level's tabulated quadrupole moment Q of +751 mb (Stone, IAEA, INDC(NDS)-0833, 2021).", "By Löwdin's projections in the DFT code, Ir's d orbitals hold 7.87 electrons, and dxy + dx²−y² − (dxz + dyz)/2 − dz² is −0.01, with z along the axis of Vzz. These counts move charge from anions to cations, so they compare only between sites with like neighbours, and to about 0.03 electron. A positive imbalance makes Vzz more positive, but uneven p orbitals, which aren't counted, often outweigh it.", "The isomer shift is against Ir metal, from the density at the nucleus by a straight line that is fitted to the measured shifts of 7 sites. So few sites make the known error itself unsure, and five of them are complex ions, which we calculated in salts of our own choice."]}, "run_times": {"this_property": ["r²SCAN single point with electric field gradients (9 atoms, 2,592 k-points): 94 s on 4 vCPUs (Intel Xeon).", "r²SCAN single point with electric field gradients on a coarser k-mesh as a check (9 atoms, 1,280 k-points): 41 s on 4 vCPUs (Intel Xeon).", "r²SCAN single point (9 atoms, 648 k-points): 22 s on 4 vCPUs (Intel Xeon).", "Together these used 10 vCPU-minutes."]}}